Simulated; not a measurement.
{"formula": "MgMnSc4S8", "space_group": "R3m", "property": "phonon spectrum", "method": {"name": "harmonic phonons by finite displacements in r²SCAN", "program": "The DFT code for the forces and phonopy 4.13 for the interpolation, with our own scripts for the force constants and sums", "known_error": "In our tests of r²SCAN on magnetic insulators, mostly with a U, the highest optical frequency at Γ, without any longitudinal shift, was typically 1% from the measured one and at worst 35% (17 crystals), and the entropy, which lacks the spins' part, up to 22% too low (4)."}, "notes": ["The force constants are from frozen waves at 4 distinct wavevectors, on a superlattice that is at least 15 Å across.", "The LO–TO splitting is from Born charges and ε∞ found by perturbation theory with PBEsol+U, on the crystal as relaxed in PBEsol+U, with a U of 3.9 eV on Mn, so the longitudinal modes and the highest frequency are less sure than the rest.", "The optical frequencies at Γ are without the shift of the longitudinal modes.", "The sums over the modes are given whether or not the crystal survives to each temperature, and leave out anharmonicity, thermal expansion and the spins' part.", "An instability between the calculated wavevectors could be missed, as could a weak one to a uniform strain.", "The Debye temperature is that of a Debye spectrum with the same mean frequency, and can lie far from the usual one, which rests on the sound waves.", "The dispersion's lines are in the reciprocal axes of the conventional cell, and run from Γ up to the wave that doubles the primitive cell. A point with * is interpolated, which is least sure for the lowest branches, and can make a real mode imaginary. At ζ = 0 the longitudinal modes have their shift for that direction.", "Wavevectors q are in the reciprocal axes of the conventional cell.", "The remaining notes are on the crystal's structure and ground state.", "r²SCAN can choose the wrong magnetic order, or give one to a crystal that really has none."], "caution": "The crystal's structure or ground state is in some doubt; see the notes after the results.", "values": {"has_imaginary_modes": false, "highest_frequency_cm-1": 409, "optical_frequencies_at_gamma_cm-1": [86, 86, 96, 103, 112, 112, 132, 132, 144, 144, 168, 184, 184, 188, 196, 200, 200, 205, 205, 230, 230, 235, 245, 260, 260, 274, 276, 276, 297, 302, 302, 327, 335, 335, 340, 355, 355, 359, 367], "highest_longitudinal_frequency_at_gamma_cm-1": 406, "frequencies_at_zone_boundary_cm-1": {"q = (0, 0, 3/2)": [54, 54, 79, 79, 90, 121, 121, 129, 129, 129, 132, 157, 168, 168, 185, 185, 198, 198, 198, 204, 215, 215, 229, 229, 231, 235, 255, 255, 255, 271, 271, 290, 290, 306, 332, 335, 335, 348, 351, 351, 394, 397], "q = (1/2, 0, 1/2)": [57, 59, 82, 82, 88, 104, 111, 118, 139, 140, 146, 165, 167, 168, 181, 186, 194, 198, 204, 207, 210, 211, 229, 235, 242, 247, 251, 252, 265, 271, 272, 283, 295, 302, 325, 331, 340, 346, 351, 367, 379, 409], "q = (0, 1/2, 1)": [69, 75, 85, 87, 109, 112, 118, 129, 130, 143, 144, 154, 168, 168, 187, 190, 199, 199, 207, 211, 213, 216, 221, 228, 229, 237, 249, 251, 252, 266, 289, 290, 298, 312, 328, 334, 340, 345, 348, 352, 380, 396]}, "dispersion_cm-1": {"(ζ, 0, 0)": {"ζ = 0": [0, 0, 0, 86, 86, 96, 103, 112, 112, 132, 132, 144, 144, 168, 184, 185, 188, 196, 200, 201, 205, 207, 230, 235, 245, 256, 260, 267, 274, 276, 290, 297, 302, 303, 327, 335, 340, 355, 355, 359, 367, 406], "ζ = 3/4*": [49, 74, 83, 92, 96, 101, 115, 122, 129, 130, 137, 158, 163, 168, 186, 189, 196, 201, 203, 203, 210, 213, 227, 229, 235, 243, 252, 257, 265, 270, 277, 283, 289, 304, 330, 336, 338, 348, 350, 365, 379, 399], "ζ = 3/2": [69, 75, 85, 87, 109, 112, 118, 129, 130, 143, 144, 154, 168, 168, 187, 190, 199, 199, 207, 211, 213, 216, 221, 228, 229, 237, 249, 251, 252, 266, 289, 290, 298, 312, 328, 334, 340, 345, 348, 352, 380, 396]}, "(ζ, ζ, 0)": {"ζ = 0": [0, 0, 0, 86, 86, 96, 103, 112, 112, 132, 132, 144, 144, 168, 184, 185, 188, 196, 200, 201, 205, 207, 230, 235, 245, 256, 260, 267, 274, 276, 290, 297, 302, 303, 327, 335, 340, 355, 355, 359, 367, 406], "ζ = 1/3*": [63, 83, 90, 92, 99, 108, 109, 119, 127, 138, 151, 163, 171, 175, 181, 192, 197, 199, 203, 206, 209, 214, 220, 229, 236, 243, 246, 253, 256, 272, 281, 290, 295, 310, 326, 332, 339, 344, 349, 364, 380, 398], "ζ = 1/2": [69, 75, 85, 87, 109, 112, 118, 129, 130, 143, 144, 154, 168, 168, 187, 190, 199, 199, 207, 211, 213, 216, 221, 228, 229, 237, 249, 251, 252, 266, 289, 290, 298, 312, 328, 334, 340, 345, 348, 352, 380, 396]}, "(0, 0, ζ)": {"ζ = 0": [0, 0, 0, 86, 86, 96, 104, 112, 112, 132, 132, 144, 144, 168, 184, 184, 196, 200, 200, 205, 205, 215, 230, 230, 235, 246, 260, 260, 276, 276, 277, 298, 302, 302, 335, 335, 336, 355, 355, 356, 367, 404], "ζ = 3/4*": [33, 33, 83, 86, 86, 93, 117, 117, 121, 128, 128, 155, 155, 162, 191, 191, 196, 196, 200, 208, 208, 208, 229, 229, 233, 237, 259, 259, 270, 272, 272, 297, 297, 298, 335, 335, 339, 350, 353, 353, 381, 402], "ζ = 3/2": [54, 54, 79, 79, 90, 121, 121, 129, 129, 129, 132, 157, 168, 168, 185, 185, 198, 198, 198, 204, 215, 215, 229, 229, 231, 235, 255, 255, 255, 271, 271, 290, 290, 306, 332, 335, 335, 348, 351, 351, 394, 397]}}, "density_of_states": {"bin_width_cm-1": 25, "percent_of_modes": [0, 1, 3, 8, 8, 7, 6, 9, 11, 10, 9, 7, 3, 10, 5, 3, 1]}, "mean_frequency_cm-1": 219, "mean_frequency_by_element_cm-1": {"Mg": 249, "Mn": 132, "Sc": 209, "S": 231}, "debye_temperature_of_the_mean_frequency_K": 420, "widest_gap_cm-1": 12, "branch_groups": [{"branches": 34, "range_cm-1": [0, 313], "kinetic_energy_percent": {"S": 55, "Sc": 30}}, {"branches": 8, "range_cm-1": [325, 409], "kinetic_energy_percent": {"S": 66, "Sc": 22, "Mg": 12}}], "zero_point_energy_meV_per_atom": 40.8, "vibrational_free_energy_meV_per_atom": {"50 K": 40, "100 K": 38, "200 K": 24, "298 K": 0, "600 K": -114, "1000 K": -325}, "vibrational_entropy_J_per_K_mol_atoms": {"50 K": 2.0, "100 K": 7.6, "200 K": 19.0, "298 K": 27.5, "600 K": 44.0, "1000 K": 56.5}, "isochoric_heat_capacity_J_per_K_mol_atoms": {"50 K": 4.5, "100 K": 12.3, "200 K": 20.0, "298 K": 22.5, "600 K": 24.3, "1000 K": 24.7}, "isochoric_specific_heat_at_298_K_J_per_g_K": 0.61, "mean_on_site_force_constant_N_per_m": {"Mg": 101, "Mn": 68, "Sc": 139, "S": 115}, "rms_displacement_along_one_axis_at_298_K_Å": {"Mg": 0.103, "Mn": 0.117, "Sc": 0.098, "S": 0.099}, "rms_displacement_along_one_axis_at_0_K_Å": {"Mg": 0.058, "Mn": 0.053, "Sc": 0.049, "S": 0.053}, "rms_displacement_by_axis_at_298_K_Å": {"Mg": {"c": 0.103, "perpendicular to c": 0.103}, "Mn": {"c": 0.105, "perpendicular to c": 0.122}, "Sc": {"c": 0.102, "perpendicular to c": 0.096}, "S": {"c": 0.099, "perpendicular to c": 0.099}}}, "structure": {"cell": {"a": 7.564, "c": 18.379}, "sites": [["Mg", "3a", 0, 0, 0], ["Mn", "3a", 0, 0, 0.3745], ["Sc", "3a", 0, 0, 0.7572], ["Sc", "9b", 0.1634, 0.8366, 0.2125], ["S", "3a", 0, 0, 0.1345], ["S", "3a", 0, 0, 0.6219], ["S", "9b", 0.1552, 0.8448, 0.4637], ["S", "9b", 0.1767, 0.8233, 0.9579]], "relaxed_in": "r²SCAN", "starting_structure": "a calculated one from the Alexandria database"}, "ground_state": {"method": "r²SCAN", "program": "dft", "energy_above_hull_meV_per_atom": 72, "magnetic_order": "antiferromagnetic"}, "notes_on_the_results": {"notes": ["The zone's boundary is listed only where a wave doubles the cell. The softest mode there has 51% of its kinetic energy on S and 45% on Sc, and moves the atoms mostly perpendicular to c.", "The forces are those of its calculated antiferromagnetic order at 0 K.", "The remaining notes are on the crystal's structure and ground state.", "Without a U, the gap in r²SCAN of a compound with moments on an open d shell can be several times too narrow."]}, "run_times": {"this_property": ["r²SCAN single point, 84 runs (spin-polarised): from 16 s to 95 s (both of those: 28 atoms, 32 k-points) on 16 vCPUs, summing to 50 min.", "PBEsol+U single point (28 atoms, 25 k-points, spin-polarised): 18 s on 4 vCPUs (AMD EPYC).", "PBEsol+U single point (28 atoms, 64 k-points, spin-polarised): 13 s on 16 vCPUs (AMD EPYC).", "PBEsol+U relaxation (28 atoms, 25 k-points, spin-polarised, 6 steps): 16 s on 16 vCPUs (AMD EPYC).", "PBEsol+U single point with band energies, 3 runs (28 atoms, 64 k-points, spin-polarised): from 20 s (bands at 11 k-points) to 29 s (bands at 27 k-points) on 16 vCPUs (AMD EPYC), summing to 75 s.", "PBEsol+U DFPT permittivity and Born charges with their ground state (28 atoms, 36 k-points, further k-points of its own for the field's response, spin-polarised): 85 s on 16 vCPUs (Intel Xeon).", "phonopy, phonon spectrum and thermal properties from given force constants (14 atoms): 3 s on 4 vCPUs (Intel Xeon).", "phonopy, phonon density of states from given force constants (14 atoms): 1 s on 4 vCPUs (Intel Xeon).", "phonopy, phonon dispersion from given force constants (14 atoms): 1 s on 4 vCPUs (Intel Xeon).", "Together these used 14 vCPU-hours."]}}